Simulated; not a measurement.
{"formula": "Y2FeCrO6", "space_group": "P2_1/c", "property": "surface energy and band edges", "of": {"face": "(1 0 -1)", "termination": "O, with 2 O at 1.04 Å and Y at 1.95 Å beneath it as cut"}, "method": {"name": "r²SCAN+U (U = 2.5 eV on Fe and 1 eV on Cr) on a slab, with HSE06 for the band edges that are marked so", "program": "dft", "known_error": "Magnets with a gap are untested, and on ten faces of other crystals ionisation energies were on average 0.8 eV too low in r²SCAN and 0.4 eV off in HSE06, and up to 1.7 and 1.1 too low. No slab in those tests had a U."}, "notes": ["The slab was started in the crystal's magnetic order, and no other was tried at the face.", "The band edges are the crystal's own, and leave out the face's states in the gap.", "The moments are sizes, for each element's outermost atoms, however deep those lie. Each is within a sphere whose radius is about 0.4 of its atom's shortest bond, so a change in that bond at the face changes the value by that alone.", "The cut isn't flat, but goes round some atoms.", "The cut breaks 14.2 Y–O (2.29 to 2.49 Å), 9.5 Cr–O (1.98 Å) and 9.5 Fe–O (2.01 to 2.02 Å) bonds per nm², for the two new faces together.", "With a U, the d or f electrons at a face may have several states, and no other was sought.", "The slab is bare and stoichiometric. A learned potential (PET-OMat) chose its cut and starting positions, from which r²SCAN+U relaxed it, with its middle held. A reconstruction may have been missed.", "The remaining notes are on the crystal's structure and ground state.", "In our tests on oxides, the gap in r²SCAN with a U missed measured ones by 0.5 eV on average, and was about as often too wide as too narrow.", "r²SCAN+U can choose the wrong magnetic order, or give one to a crystal that really has none."], "caution": "Some of these results are doubtful; see the notes after them.", "structure": {"cell": {"a": 5.266, "b": 5.569, "c": 9.229, "beta": 124.71}, "sites": [["Y", "4e", 0.2683, 0.0682, 0.7498], ["Fe", "2a", 0, 0, 0], ["Cr", "2d", 0.5, 0, 0.5], ["O", "4e", 0.1419, 0.0392, 0.2523], ["O", "4e", 0.2513, 0.6948, 0.0563], ["O", "4e", 0.3671, 0.1991, 0.057]], "relaxed_in": "r²SCAN+U (U = 2.5 eV on Fe and 1 eV on Cr)", "starting_structure": "a calculated one from the Materials Project", "slab": {"atoms": 60, "thickness_A": 15.8, "surface_cell": {"a": 5.57, "b": 7.59, "gamma": 90.0}}}, "values": {"surface_energy_J_per_m2": 1.67, "ionisation_energy_eV": 4.8, "electron_affinity_eV": 2.87, "ionisation_energy_hse06_eV": 5.59, "electron_affinity_hse06_eV": 2.49, "gap_at_face_eV": 1.68, "empty_surface_states_below_conduction_bottom_eV": 0.25, "tensile_surface_stress_averaged_over_directions_N_per_m": 4.1, "outer_atoms_move_out_from_slab_middle_A": {"O": -1.41}, "moment_within_spheres_of_topmost_atoms_μB": {"Cr": 2.25, "Fe": 3.78}, "their_moment_within_spheres_in_the_crystal_μB": {"Cr": 2.33, "Fe": 3.97}}, "ground_state": {"method": "r²SCAN+U", "program": "dft", "energy_above_hull_meV_per_atom": 6, "magnetic_order": "ferrimagnetic"}, "notes_on_the_results": {"notes": ["Relaxing forms new Cr–O bonds of 1.98 Å in place of severed ones.", "It moves O atoms by up to 2.8 Å, so the values are of a face that has rearranged, and may no longer end as it was cut.", "Another cut of this face gives 1.64 J/m²."]}, "run_times": {"this_property": ["The learned potential PET-OMat, first guess at the structure, which DFT may not use (20 atoms): 11 s on 4 vCPUs (AMD EPYC).", "The learned potential PET-OMat, screening and relaxations of candidate slabs, 5 runs: from 76 s (at most 96 atoms, 1 face) to 5.0 min (at most 96 atoms, 14 faces) on 16 vCPUs, summing to 12 min.", "r²SCAN+U relaxation in a fixed cell (80 atoms, 6 k-points, spin-polarised, cell with vacuum, 6 steps): 7 s on one H100 GPU.", "r²SCAN+U relaxation in a fixed cell, 6 runs (spin-polarised, cell with vacuum): from 45 s (60 atoms, 9 k-points, 6 steps) to 2.9 min (120 atoms, 6 k-points, 5 steps) on 16 vCPUs (AMD EPYC), summing to 7.5 min.", "r²SCAN+U relaxation in a fixed cell (40 atoms, 12 k-points, spin-polarised, cell with vacuum, 5 steps): 5.6 min on 4 vCPUs (Intel Xeon Platinum 8375C).", "r²SCAN+U single point, 5 runs (spin-polarised): from 17 s (20 atoms, 60 k-points) to 5.5 min (80 atoms, 6 k-points, cell with vacuum) on 4 vCPUs, summing to 11 min.", "r²SCAN+U single point, 14 runs (spin-polarised): from 14 s (20 atoms, 4×4×4 k-mesh) to 15 min (60 atoms, 110 k-points, cell with vacuum) on 16 vCPUs (AMD EPYC), summing to 25 min.", "r²SCAN+U single point with band energies, 4 runs (spin-polarised, cell with vacuum): from 92 s (60 atoms, 12 k-points, bands at 22 k-points) to 4.0 min (120 atoms, 6 k-points, bands at 17 k-points) on 16 vCPUs (AMD EPYC), summing to 10 min.", "r²SCAN+U single point with band energies (20 atoms, 36 k-points, bands at 1 k-point, spin-polarised): 13 s on 4 vCPUs (AMD EPYC).", "HSE06 single point with band energies (20 atoms, 36 k-points, bands at 5 k-points, spin-polarised): 44 s on 16 vCPUs (AMD EPYC).", "HSE06 single point, 4 runs (spin-polarised, cell with vacuum): from 2.0 min (40 atoms, 6 k-points) to 4.7 min (80 atoms, 4 k-points) on 16 vCPUs (AMD EPYC), summing to 11 min.", "Together these used 19 vCPU-hours and 7 s of an H100.", "These runs were for 5 cuts of its faces together."]}}